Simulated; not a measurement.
{"formula": "La2CoPtGe4", "space_group": "Amm2", "property": "relaxed structure and formation energy", "method": {"name": "r²SCAN", "program": "dft", "known_error": "On magnetic metals in our tests, it missed measured formation enthalpies by 0.08 eV per atom and volumes by 2% on average. Its competing phases and elements may have used one too. Put on one zero, their energies agreed within 0.13 meV per atom in nine of ten, but about one magnetic run in fifty ended in another state."}, "notes": ["A learned potential took the relaxation's first steps, and DFT finished it. No distortion of lower symmetry was looked for, except any that an order of spins or orbitals brings, so the crystal may be unstable against one.", "The values with spin–orbit coupling rest on a further run, with no atom moved and the spins started along c. All the others leave it out.", "The hull is built from a list of measured and predicted phases of these elements, in the same method. Most of those were relaxed by a learned potential and then loosely by DFT, which in a few left the potential's cell as it was.", "In our tests the cohesive energies of 22 transition metals missed by 0.4 eV per atom on average, and a compound carries its elements' errors in proportion.", "The states at the Fermi level are averaged over about 0.1 eV.", "A label such as La1 counts that element's sites, in the structure's order.", "The formation energy is relative to double hcp La, ferromagnetic fcc Co (lower in r²SCAN than its usual form), fcc Pt and diamond Ge.", "Our list of phases has no other structure of this formula, so none was compared.", "r²SCAN puts the magnetic metals Cr, Fe and Co too low in energy beside many of their compounds, so one that has been made can seem unstable, most of all where that element is among its competing phases. In our tests, the formation energies of CoSb, Co₂P, Zr₂Co, HfCo₂, FeGe, FeSi and Cr₃Si lay about 0.1 to 0.2 eV per atom above measured ones, but those of Pt's alloys with Cr or Fe (CrPt₃, FePt, FePt₃ and Fe₃Pt) lay about as far below."], "caution": "Some of these results are doubtful; see the notes after them.", "structure": {"cell": {"a": 4.318, "b": 4.365, "c": 17.198}, "sites": [["La", "2a", 0, 0, 0], ["La", "2b", 0.5, 0, 0.2164], ["Co", "2a", 0, 0, 0.7885], ["Pt", "2b", 0.5, 0, 0.428], ["Ge", "2a", 0, 0, 0.352], ["Ge", "2a", 0, 0, 0.6527], ["Ge", "2b", 0.5, 0, 0.5711], ["Ge", "2b", 0.5, 0, 0.8521]], "relaxed_in": "r²SCAN", "before_relaxation": {"source": "a guess, made by putting other elements into another crystal's structure, and relaxing or resizing it with learned potentials", "space_group": "Amm2", "cell": {"a": 4.328, "b": 4.376, "c": 17.037}, "sites": [["La", "2a", 0, 0, 0], ["La", "2b", 0.5, 0, 0.2178], ["Co", "2a", 0, 0, 0.7932], ["Pt", "2b", 0.5, 0, 0.4289], ["Ge", "2a", 0, 0, 0.352], ["Ge", "2a", 0, 0, 0.6576], ["Ge", "2b", 0.5, 0, 0.5737], ["Ge", "2b", 0.5, 0, 0.8516]]}}, "values": {"formation_energy_eV_per_atom": -0.833, "energy_above_hull_meV_per_atom": 0, "cohesive_energy_eV_per_atom": 5.06, "band_gap_eV": 0.0, "states_at_fermi_level_per_eV_per_atom": 0.41, "unenhanced_sommerfeld_coefficient_mJ_per_K2_per_mol_of_atoms": 0.97, "density_g_per_cm3": 8.42, "volume_Å3_per_atom": 20.26, "magnetic_order": "antiferromagnetic", "kind_of_order_is_decided_in_this_method": true, "net_moment_μB_per_formula_unit": 0.0, "formation_energy_with_spin_orbit_eV_per_atom": -0.83, "band_gap_with_spin_orbit_eV": 0.0, "states_at_fermi_level_with_spin_orbit_per_eV_per_atom": 0.41, "dimensions_of_bonding": 3, "is_polar": true, "nearest_neighbours_Å": {"Co–Ge": 2.34, "Pt–Ge": 2.46, "La–Ge": 3.18}, "neighbours": {"La1": "10 Ge at 3.30 to 3.42 Å and 4 Pt at 3.31 Å", "La2": "10 Ge at 3.18 to 3.32 Å and 4 Co at 3.31 Å", "Co": "5 Ge (1 at 2.34, 2 at 2.42 and 2 at 2.44 Å) and 4 La at 3.31 Å", "Pt": "5 Ge (1 at 2.46, 2 at 2.52 and 2 at 2.54 Å) and 4 La at 3.31 Å", "Ge1 and Ge4": "2 Co at 2.42 to 2.44 Å, 2 Pt at 2.52 to 2.54 Å, 4 Ge at 3.07 Å and 4 La at 3.18 to 3.35 Å", "Ge2": "1 Co at 2.34 Å, 2 Ge at 2.58 Å and 6 La (4 at 3.26 and 2 at 3.42 Å)", "Ge3": "1 Pt at 2.46 Å, 2 Ge at 2.58 Å and 6 La (4 at 3.30 and 2 at 3.32 Å)"}, "shortest_distances_of_other_pairs_Å": {"Co–Pt": 3.9}, "lowest_mixture_of_other_formulas": [{"formula": "LaCoGe2", "space_group": "Cmcm", "share_of_atoms": 0.5, "formation_energy_eV_per_atom": -0.655, "structure_is_from": "the Materials Project"}, {"formula": "LaPtGe2", "space_group": "Cmcm", "share_of_atoms": 0.5, "formation_energy_eV_per_atom": -1.011, "structure_is_by_analogy": true}], "energy_above_that_mixture_meV_per_atom": 0}, "notes_on_the_results": {"notes": ["The relaxed crystal is itself among the listed phases, one built by analogy with a form of La₂CoNiGe₄.", "Only some starts reach its moments, and DFT often gives such a metal moments that the real one lacks, so this one's may not be real."]}, "run_times": {"relaxation_and_ground_state": ["The learned potential PET-OMat, first guess at the structure, which DFT may not use (8 atoms): 8 s on 4 vCPUs (Intel Xeon).", "r²SCAN single point, 12 runs: from 19 s (8 atoms, 216 k-points, light settings) to 60 s (8 atoms, 576 k-points) on 4 vCPUs (AMD EPYC), summing to 7.0 min.", "r²SCAN single point, 6 runs (16 atoms, spin-polarised): from 26 s (96 k-points, light settings) to 1.8 min (288 k-points) on 16 vCPUs (AMD EPYC), summing to 4.5 min.", "r²SCAN relaxation, 5 runs: from 15 s (8 atoms, 280 k-points, 5 steps) to 4.0 min (16 atoms, 147 k-points, spin-polarised, 6 steps) on 16 vCPUs (AMD EPYC), summing to 5.3 min.", "r²SCAN single point with band energies (16 atoms, 288 k-points, bands at 205 k-points, spin-polarised): 3.3 min on 16 vCPUs (AMD EPYC).", "r²SCAN single point with density of states (16 atoms, 75 k-points, 600-point k-mesh for the density of states, spin-polarised): 81 s on 16 vCPUs (AMD EPYC).", "r²SCAN+SOC single point with density of states (16 atoms, 75 k-points, 600-point k-mesh for the density of states): 18 min on 16 vCPUs (AMD EPYC).", "Together these used 9.2 vCPU-hours."]}}